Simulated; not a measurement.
{"formula": "LiBaLaTeO6", "space_group": "F-43m", "property": "orbital make-up of the electronic states", "method": {"name": "r²SCAN, with Löwdin's projections of the states", "program": "our DFT code", "known_error": "In our tests on 61 crystals, our DFT code and VASP agreed within 0.05 eV on a centre and 1 point on a share nine times in ten, but another choice of orbitals often changes a share by 10 to 60% of itself, and typically moves a centre by 0.1 eV, or by 0.3 for an early metal's d and 0.7 for a metal's p."}, "notes": ["Our DFT code projects the states on free atoms' orbitals, made orthogonal by Löwdin's method, and our own script averages over energy, so counts and shares are approximate.", "A shell's centre is the mean energy of the middle 80% of its filled states, over all its element's atoms, and its marks are the means around their 10% and 90% points. Its count includes its share of the bonds, so a formally empty shell has one too.", "What a shell has below the lowest energy that is counted, as in the 2s bands of N, O and F, is left out, so its count can be short.", "Energies are from the valence-band top, and states are counted down to −12 eV, or −17 for Ba 5p and Te 5s. A shell may have gaps between its marks, so its centre is a mean and needn't be a level. Weight in a distant band can pull a mark far out, and the centre too.", "The shares of the highest filled and the lowest empty state are means over any states that are degenerate with them. Those within 0.3 eV can differ, since a flatter band nearby can outweigh that state.", "The rest of the states lies in shells that aren't named, such as most elements' outer s, or in no orbital, as between the atoms. Most metals' empty p shells aren't projected on, so their neighbours' counts and shares take in part of that weight.", "The empty d shell of Ba is projected on for the shares, and not for the counts.", "The d shells of Ba and La are wide enough to take in part of the neighbours' states, so their weight in the filled states can be too high.", "The f shell of La is empty in the free atom, so its count is mixed in from other states, and its weight in the filled states depends much on the projection.", "r²SCAN puts the empty f levels of La too low, so their share of the lowest empty states can be too high.", "These states are calculated without spin–orbit coupling, which would split Ba 5p and Te 5p.", "The remaining notes are on the crystal's structure and ground state.", "The gap in r²SCAN is typically 20 to 30% too narrow, by our tests."], "structure": {"cell": {"a": 8}, "sites": [["Li", "4a", 0, 0, 0], ["Ba", "4c", 0.25, 0.25, 0.25], ["La", "4d", 0.75, 0.75, 0.75], ["Te", "4b", 0.5, 0.5, 0.5], ["O", "24f", 0.2602, 0, 0]], "relaxed_in": "r²SCAN", "starting_structure": "a calculated one from the Materials Project"}, "values": {"filled_shells": {"Ba 5p": {"electrons_per_atom": 5.9, "centre_eV": -9.8, "lower_mark_eV": -10.0, "upper_mark_eV": -7.6}, "La 5d": {"electrons_per_atom": 1.1, "centre_eV": -2.3, "lower_mark_eV": -5.0, "upper_mark_eV": -1.1}, "La 4f": {"electrons_per_atom": 0.2, "centre_eV": -1.43, "lower_mark_eV": -3.8, "upper_mark_eV": -0.3}, "Te 5s": {"electrons_per_atom": 0.7, "centre_eV": -8.67, "lower_mark_eV": -9.5, "upper_mark_eV": -8.4}, "Te 5p": {"electrons_per_atom": 1.2, "centre_eV": -4.85, "lower_mark_eV": -5.4, "upper_mark_eV": -4.1}, "O 2p": {"electrons_per_atom": 5.1, "centre_eV": -1.9, "lower_mark_eV": -5.1, "upper_mark_eV": -0.4}}, "shares_within_0.3_eV_of_the_valence_band_top_percent": {"O 2p": 96, "Ba 5d": 1, "La 5d": 1, "La 4f": 1, "the rest": 2}, "shares_within_0.3_eV_of_the_conduction_band_bottom_percent": {"La 4f": 98, "O 2p": 1, "La 5d": 1}, "shares_of_the_highest_filled_state_percent": {"O 2p": 97, "La 4f": 2, "the rest": 1}, "shares_of_the_lowest_empty_state_percent": {"La 4f": 71, "Te 5s": 11, "O 2p": 9, "the rest": 9}}, "ground_state": {"method": "r²SCAN", "program": "our DFT code", "energy_above_hull_meV_per_atom": 23, "magnetic_order": "none"}, "notes_on_the_results": {"notes": ["The highest energy at which Ba 5p holds most of the states is −9.56 eV, and the next band begins 0.30 eV above that."]}, "run_times": {"this_property": ["Our DFT code, r²SCAN single point with density of states, 2 runs (10 atoms, 6×6×6 k-mesh, 12×12×12 k-mesh for the density of states): 9 to 10 s each on 16 vCPUs (Intel Xeon).", "Of these, the runs added for the analysis of the shells (methods run: r²SCAN) used 2.4 vCPU-minutes.", "Of these, the runs added for the analysis of the band edges (methods run: r²SCAN) used 2.7 vCPU-minutes.", "A calculation may also rest on runs that weren't added for it."]}}